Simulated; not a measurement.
{"formula": "CaMgGe2O6", "space_group": "C2/c", "property": "elastic stiffness", "method": {"name": "r²SCAN, from the stresses under strains of about 1% with the atoms relaxed, at 0 K", "program": "dft", "known_error": "In our tests of r²SCAN on semiconductors and insulators without moments, the bulk modulus was typically 6% from the measured one (167 crystals), and the shear modulus 4%, mostly too high (57)."}, "notes": ["The constants are the independent ones, in Voigt's notation, with x along a and y in the plane of a and b.", "The first three moduli are a polycrystal's, as Hill's means of Reuss's and Voigt's bounds, and they give the sound speeds and the Debye temperature. The hydrostatic bulk modulus is a single crystal's, in the limit of zero pressure. The minimum conductivity is Cahill's estimate of what vibrations alone would carry in the same solid fully disordered, at high temperature, and isn't the crystal's.", "An elastically stable crystal can still have unstable vibrations.", "The remaining notes are on the crystal's structure and ground state.", "A crystal with this formula and space group has been made, but this one began from another, predicted structure, and needn't have the same arrangement of atoms.", "The gap in r²SCAN is typically 20 to 30% too narrow, by our tests."], "values": {"bulk_modulus_GPa": 99.3, "shear_modulus_GPa": 52.8, "young_modulus_GPa": 135, "poisson_ratio": 0.27, "elastically_stable": true, "elastic_constants_GPa": {"C11": 172, "C12": 63.2, "C13": 64.8, "C22": 155, "C23": 81.4, "C33": 231, "C44": 62.1, "C55": 51.6, "C66": 48.2, "C15": 30.2, "C25": 22.4, "C35": 33.8, "C46": 16.5}, "density_g_per_cm3": 4.15, "hydrostatic_bulk_modulus_GPa": 90.0, "bulk_modulus_bounds_GPa": [90.0, 108], "shear_modulus_bounds_GPa": [50.1, 55.6], "universal_anisotropy_index": 0.76, "bulk_over_shear_modulus": 1.88, "young_moduli_along_x_y_z_GPa": [134, 115, 175], "linear_compressibilities_along_x_y_z_per_TPa": [4.39, 4.23, 2.49], "longitudinal_sound_speed_km_per_s": 6.4, "transverse_sound_speed_km_per_s": 3.57, "mean_sound_speed_km_per_s": 3.97, "debye_temperature_K": 513, "minimum_lattice_thermal_conductivity_W_per_m_K": 1.4}, "structure": {"cell": {"a": 9.822, "b": 9.624, "c": 5.257, "beta": 99.75}, "sites": [["Ca", "4e", 0, 0.0988, 0.25], ["Mg", "4e", 0, 0.7221, 0.25], ["Ge", "8f", 0.1973, 0.4098, 0.2764], ["O", "8f", 0.1113, 0.2781, 0.1023], ["O", "8f", 0.1238, 0.1036, 0.6614], ["O", "8f", 0.1467, 0.4329, 0.5918]], "relaxed_in": "r²SCAN", "starting_structure": "a calculated one from the Alexandria database"}, "ground_state": {"method": "r²SCAN", "program": "dft", "energy_above_hull_meV_per_atom": 70, "magnetic_order": "none"}, "notes_on_the_results": {"notes": ["The remaining notes are on the crystal's structure and ground state.", "The crystal lies 70 meV per atom above another structure of this formula, one from OQMD in space group C2/c too but with its atoms arranged differently."]}, "run_times": {"this_property": ["r²SCAN relaxation in a fixed cell for the elastic constants, 9 runs (20 atoms, 75 k-points): from 10 s (3 steps) to 18 s (5 steps) on 16 vCPUs (AMD EPYC), summing to 2.2 min."]}}